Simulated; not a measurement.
{"formula": "KPu2Cl6", "space_group": "P-31m", "property": "magnetic ground state among collinear orders", "method": {"name": "r²SCAN+U (U = 1 eV on Pu)", "program": "dft", "known_error": "Our tests don't give its error for the magnetic order of a compound of Np or Pu, and it can choose the wrong order, or give one to a crystal that really has none."}, "notes": ["The moments are spins alone, and a site's is that within a sphere whose radius is about 0.4 of its atom's shortest bond.", "The values with spin–orbit coupling rest on a further run, with no atom moved and the spins started along c. All the others leave it out. A small change in an actinide's spin doesn't show that the coupling matters little.", "In our tests, r²SCAN+U put plutonium's dihalides, Pu₂Cl₅ and Pu₂Br₅ 40 to 110 meV per atom below mixtures of the metal and the trihalide. That is doubtful, since a study of the phase diagram of Pu and PuCl₃ found no lower chloride (Los Alamos report LADC-5728).", "The moments on plutonium are the spins alone, without the orbital moment, which opposes the spin and is usually as large or larger. The real moments on plutonium, and their order, may be quite different, or they may vanish. With five 5f electrons plutonium's real moment is about 1 μB at most, and with six it is zero, so a larger spin here doesn't mean a larger real moment.", "The ground state's two gaps alone don't show whether spin–orbit coupling has inverted the bands."], "caution": "Some of these results are doubtful; see the notes after them.", "values": {"magnetic_order": "ferromagnetic", "kind_of_order_is_decided_in_this_method": false, "net_moment_μB_per_formula_unit": 11.0, "magnetisation_T": 0.42, "site_moments_μB": {"Pu": 5.12}, "with_spin_orbit": {"sizes_of_spin_moments_μB": {"Pu": 4.96}, "net_spin_moment_μB_per_formula_unit": 10.72}, "without_it_on_the_same_k_points": {"sizes_of_spin_moments_μB": {"Pu": 5.12}, "net_spin_moment_μB_per_formula_unit": 11.0}}, "structure": {"cell": {"a": 7.356, "c": 6.511}, "sites": [["K", "1a", 0, 0, 0], ["Pu", "2d", "1/3", "2/3", 0.5], ["Cl", "6k", 0.3618, 0, 0.2656]], "relaxed_in": "r²SCAN+U (U = 1 eV on Pu)", "starting_structure": "a calculated one from the Alexandria database"}, "ground_state": {"method": "r²SCAN+U", "program": "dft", "energy_above_hull_meV_per_atom": 24}, "notes_on_the_results": {"notes": ["By their coarse meshes of k-points, the list's energies can be several meV off.", "The lowest calculated mixture of competing phases rests on the fitted energy of Pu, with which that metal's compounds can be off by 1 eV for each of its atoms. Alloys and other metal-rich compounds of Pu are left out in r²SCAN+U, and one of them might lower the mixture.", "The magnetic order is undecided, since the lowest states are too close to rank with confidence. One of them has opposed spins and no net moment, and the values are for another.", "This is the lowest state found from 12 collinear starts. The list's distances and energies, per Pu, are from rougher runs with fewer k-points, on the structure relaxed from parallel spins. With the full k-points, and relaxed only where that promised a gain, the best other state lies within 0.1 meV per Pu of it. The list leaves out further states, from +5.9 up.", "An order of the f orbitals strains the crystal by up to 1.4% and shifts atoms by up to 0.09 Å, which is averaged out in the structure that is given.", "The electrons with a U may settle in several states, and this is the lowest that a search found in this cell. The orbitals with a U have less symmetry than the starting structure, and the atoms were free to follow. An order of f orbitals can distort a crystal far more here than it really does. A run that starts from free atoms' orbitals, with high parallel spins, ends instead in a metal. That lies 32 meV per atom above the lowest state that a search of the orbitals finds, with both on a starting guess that a learned potential had relaxed and DFT hadn't."]}}